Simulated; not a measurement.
{"formula": "Ti2GaN", "space_group": "P6_3/mmc", "property": "the elastic constants, and the bulk, shear and Young's moduli", "method": {"name": "small strains, starting from the crystal as relaxed in revPBE+D3", "program": "our DFT code", "run_in": "revPBE+D3", "as_run": ["Our DFT code strained the relaxed crystal, in revPBE+D3."], "in_general": "The cell is strained slightly along each independent direction, its atoms are relaxed, and the elastic constants are read from the stresses, in the ground state's own method and magnetic order. The moduli are Hill's means for a dense polycrystal at 0 K. They say how a perfect crystal gives at first, and nothing of when it yields or breaks. Our DFT code, VASP or ABINIT gives the forces and stresses, and our own scripts fit the constants to them. Outside our DFT code they also relax the atoms, and they correct VASP's stress for its cutoff."}, "notes": ["Our DFT code strained the relaxed crystal, in revPBE+D3."], "structure": {"cell": {"a": 2.956, "c": 13.117}, "sites": [["Ti", "4f", "1/3", "2/3", 0.5878], ["Ga", "2c", "1/3", "2/3", 0.25], ["N", "2a", 0, 0, 0]], "relaxed_in": "revPBE+D3", "starting_structure": "a calculated one from the Materials Project"}, "values": {"bulk_modulus_in_GPa": 179, "shear_modulus_in_GPa": 128, "Young's_modulus_in_GPa": 310}, "notes_on_the_results": {"notes": ["Elastic constants in GPa (atoms relaxed under strains of about 2%, x along a and y in the plane of a and b): C₁₁ = 339, C₁₂ = 87.9, C₁₃ = 109, C₃₃ = 324, C₄₄ = 143.", "A polycrystal, by Hill's mean: bulk modulus 179 GPa, shear modulus 128 GPa, Young's modulus 310 GPa, Poisson's ratio 0.21."]}, "run_times": {"this_calculation": ["Our DFT code, revPBE+D3 relaxation in a fixed cell for the elastic constants, 4 runs (8 atoms, 3,174 k-points): from 12 s (2 steps) to 2.2 min (6 steps) on 16 vCPUs, summing to 3.3 min."]}}